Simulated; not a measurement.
{"formula": "Na3Li3CdI8", "space_group": "R-3m", "property": "orbital make-up of the electronic states", "method": {"name": "r²SCAN+rVV10, with Löwdin's projections of the states", "program": "our DFT code", "known_error": "In our tests on 61 crystals, our DFT code and VASP agreed within 0.05 eV on a centre and 1 point on a share nine times in ten, but another choice of orbitals often changes a share by 10 to 60% of itself, and typically moves a centre by 0.1 eV, or by 0.3 for an early metal's d and 0.7 for a metal's p."}, "notes": ["Our DFT code projects the states on free atoms' orbitals, made orthogonal by Löwdin's method, and our own script averages over energy, so counts and shares are approximate.", "A shell's centre is the mean energy of the middle 80% of its filled states, over all its element's atoms, and its marks are the means around their 10% and 90% points. Its count includes its share of the bonds, so a formally empty shell has one too.", "In our tests against measurement (in arXiv:1505.05245 and arXiv:2007.11150), r²SCAN put the d states of Zn and Cd 1.6 to 3.2 eV too high.", "Energies are from the valence-band top, and states are counted down to −17 eV. A shell may have gaps between its marks, so its centre is a mean and needn't be a level. Weight in a distant band can pull a mark far out, and the centre too.", "The shares of the highest filled and the lowest empty state are means over any states that are degenerate with them. Those within 0.3 eV can differ, since a flatter band nearby can outweigh that state.", "These states are calculated without spin–orbit coupling, which would split I 5p.", "The remaining notes are on the crystal's structure and ground state.", "The gap of a halide in r²SCAN+rVV10 is typically 25 to 35% too narrow, by our tests.", "With spin–orbit coupling a gap in r²SCAN+rVV10 is usually too narrow, so it needn't be nearer the real one than the gap without."], "caution": "Some of these results are doubtful; see the notes after them.", "structure": {"cell": {"a": 8.643, "c": 21.694}, "sites": [["Na", "9d", 0.5, 0, 0.5], ["Li", "9e", 0.5, 0, 0], ["Cd", "3a", 0, 0, 0], ["I", "6c", 0, 0, 0.2557], ["I", "18h", 0.1671, 0.8329, 0.0776]], "relaxed_in": "r²SCAN+rVV10", "starting_structure": "a calculated one from the Alexandria database"}, "values": {"filled_shells": {"Cd 4d": {"electrons_per_atom": 10.0, "centre_eV": -7.5, "lower_mark_eV": -7.5, "upper_mark_eV": -7.5}, "I 5p": {"electrons_per_atom": 5.7, "centre_eV": -1.23, "lower_mark_eV": -2.5, "upper_mark_eV": -0.3}}, "shares_within_0.3_eV_of_the_valence_band_top_percent": {"I 5p": 98, "Cd 4d": 1, "the rest": 1}, "shares_within_0.3_eV_of_the_conduction_band_bottom_percent": {"I 5p": 30, "the rest": 70}, "shares_of_the_highest_filled_state_percent": {"I 5p": 99, "Cd 4d": 1}, "shares_of_the_lowest_empty_state_percent": {"I 5p": 28, "the rest": 72}}, "ground_state": {"method": "r²SCAN+rVV10", "program": "our DFT code", "energy_above_hull_meV_per_atom": 8, "magnetic_order": "none"}, "notes_on_the_results": {"notes": ["The rest of the states lies in shells that aren't named, such as most elements' outer s, or in no orbital, as between the atoms. At the conduction-band bottom it is so large that the named shells are a poor description. Most metals' empty p shells aren't projected on, so their neighbours' counts and shares take in part of that weight."]}, "run_times": {"this_property": ["Our DFT code, r²SCAN+rVV10 single point with density of states (15 atoms, 4×4×4 k-mesh, 8×8×8 k-mesh for the density of states): 67 s on 16 vCPUs (Intel Xeon)."]}}